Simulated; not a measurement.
{"formula": "CaY2Sn2", "space_group": "P4/mbm", "property": "electric field gradients and quadrupole couplings", "method": {"name": "r²SCAN", "program": "dft", "known_error": "In our tests on 74 crystals, 83 quadrupole couplings of various elements lay typically 10% from the measured ones, and within 25% four times in five, though small ones can be far off."}, "notes": ["The gradients are for atoms at rest. Vzz is the tensor's principal value of largest size. A coupling is the size of eQVzz/h, for the isotope's tabulated quadrupole moment Q (Stone, IAEA, INDC(NDS)-0833, 2021).", "Spin–orbit coupling is left out, which can move the gradients at and beside Sn. In our tests it moved some heavy elements' by next to nothing, and Bi's in Bi₂Se₃ by over half."], "caution": "Some of these results are doubtful; see the notes after them.", "values": {"sites": {"Y": {"Vzz_1e21_V_per_m2": 2.28, "asymmetry": 0.26}, "Ca": {"Vzz_1e21_V_per_m2": 0.45, "asymmetry": 0.0, "Vzz_axis": "along c", "isotope": "43Ca", "quadrupole_coupling_size_MHz": 0.449, "highest_NQR_line_MHz": 0.096}, "Sn": {"Vzz_1e21_V_per_m2": 17.5, "asymmetry": 0.0}}}, "structure": {"cell": {"a": 8.029, "c": 4.497}, "sites": [["Y", "4g", 0.1747, 0.6747, 0], ["Ca", "2b", 0, 0, 0.5], ["Sn", "4h", 0.3738, 0.8738, 0.5]], "relaxed_in": "r²SCAN", "starting_structure": "a guess, made by putting other elements into a structure that a learned potential had relaxed, and scaling its cell"}, "ground_state": {"method": "r²SCAN", "program": "dft", "energy_above_hull_meV_per_atom": 87, "magnetic_order": "none"}, "notes_on_the_results": {"notes": ["At Y and Sn, a coarser mesh of k-points may change the gradient by up to a quarter, or by 0.04 × 10²¹ V/m² where it is small."]}, "run_times": {"this_property": ["r²SCAN single point with electric field gradients, 2 runs (10 atoms): 9 s (648 k-points) and 17 s (1,300 k-points) on 16 vCPUs (AMD EPYC)."]}}